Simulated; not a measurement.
{"formula": "Na4ReN3", "space_group": "Cc", "property": "elastic stiffness", "method": {"name": "r²SCAN, from the stresses under strains of about 1% with the atoms relaxed, at 0 K", "program": "dft", "known_error": "In our tests of r²SCAN on semiconductors and insulators without moments, the bulk modulus was typically 6% from the measured one (167 crystals), and the shear modulus 4%, mostly too high (57)."}, "notes": ["The constants are the independent ones, in Voigt's notation, with x along a and y in the plane of a and b.", "The first three moduli are a polycrystal's, as Hill's means of Reuss's and Voigt's bounds, and they give the sound speeds and the Debye temperature. The hydrostatic bulk modulus is a single crystal's, in the limit of zero pressure. The minimum conductivity is Cahill's estimate of what vibrations alone would carry in the same solid fully disordered, at high temperature, and isn't the crystal's.", "An elastically stable crystal can still have unstable vibrations.", "The values leave out spin–orbit coupling.", "The remaining notes are on the crystal's structure and ground state.", "The gap in r²SCAN is typically 20 to 30% too narrow, by our tests."], "structure": {"cell": {"a": 10.873, "b": 5.985, "c": 8.819, "beta": 114.43}, "sites": [["Na", "4a", 0, 0.1407, 0], ["Na", "4a", 0.0782, 0.3033, 0.6801], ["Na", "4a", 0.192, 0.1639, 0.4038], ["Na", "4a", 0.2766, 0.3235, 0.0701], ["Re", "4a", 0.4064, 0.1519, 0.7924], ["N", "4a", 0.055, 0.4926, 0.9118], ["N", "4a", 0.2435, 0.0192, 0.688], ["N", "4a", 0.439, 0.4237, 0.7332]], "relaxed_in": "r²SCAN", "starting_structure": "a calculated one from the Materials Project"}, "values": {"bulk_modulus_GPa": 45.4, "shear_modulus_GPa": 18.9, "young_modulus_GPa": 49.7, "poisson_ratio": 0.32, "elastically_stable": true, "elastic_constants_GPa": {"C11": 73.5, "C12": 31.4, "C13": 32.5, "C22": 73.0, "C23": 34.6, "C33": 73.0, "C44": 20.1, "C55": 20.4, "C66": 18.5, "C15": 10.6, "C25": 6.5, "C35": 0.1, "C46": 7.3}, "density_g_per_cm3": 4.07, "hydrostatic_bulk_modulus_GPa": 44.5, "bulk_modulus_bounds_GPa": [44.5, 46.3], "shear_modulus_bounds_GPa": [17.9, 19.9], "universal_anisotropy_index": 0.59, "bulk_over_shear_modulus": 2.4, "young_moduli_along_x_y_z_GPa": [50.6, 51.6, 49.9], "linear_compressibilities_along_x_y_z_per_TPa": [8.56, 7.66, 6.27], "longitudinal_sound_speed_km_per_s": 4.16, "transverse_sound_speed_km_per_s": 2.15, "mean_sound_speed_km_per_s": 2.41, "debye_temperature_K": 283, "minimum_lattice_thermal_conductivity_W_per_m_K": 0.73}, "ground_state": {"method": "r²SCAN", "program": "dft", "energy_above_hull_meV_per_atom": 0, "magnetic_order": "none"}, "run_times": {"this_property": ["r²SCAN relaxation in a fixed cell for the elastic constants, 9 runs (16 atoms, 72 k-points): from 14 s (4 steps) to 34 s (5 steps) on 16 vCPUs (AMD EPYC), summing to 3.4 min."]}}